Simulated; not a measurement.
{"formula": "BP", "space_group": "F-43m", "property": "Raman spectrum", "method": {"name": "harmonic modes at Γ, from force constants, Born charges and Raman tensors by perturbation theory in r²SCAN, with Placzek's formula for a powder's areas at 532 nm and 300 K, off resonance", "program": "The DFT code, with our own scripts for the modes, their symmetries and their areas", "known_error": "In our tests on 40 insulators, half of 110 measured Raman lines were met within 1.4%, and nine in ten within 7%; the line of largest area was the one that is measured strongest in 8 of 10 crystals (whose spectra we took from memory), and no efficiency was set against a measured one."}, "notes": ["Polar modes are given at their transverse frequencies, with only the Raman area that is scattered near those. Their longitudinal and oblique waves scatter at other frequencies, and are left out of the lines, the total and the shares.", "Stability away from Γ wasn't calculated.", "The remaining notes are on the crystal's structure and ground state.", "The gap in r²SCAN is typically 20 to 30% too narrow, by our tests."], "values": {"lines_allowed_by_symmetry": 1, "strongest_line_cm-1": 819, "strongest_line_percent_of_area": 100, "strongest_line_efficiency_1e-9_per_cm_per_sr": 2700, "total_efficiency_1e-9_per_cm_per_sr": 2700, "lines": [{"frequency_cm-1": 819, "symmetry": "T2", "area_percent_of_strongest": 100, "kinetic_energy_and_motion": "B 74%, P 26%"}], "optical_modes_by_where_symmetry_allows_them": {"Raman and infrared": "T2"}, "mean_electronic_permittivity": 8.74}, "measured": ["The measured highest Raman-active phonon that isn't an LO mode is 794 cm⁻¹, at 300 K, by Raman scattering (Solozhenko et al., arXiv:1505.05714, 2015).", "A measured frequency includes anharmonicity, which a harmonic one leaves out, and a mode that the measurement doesn't see can lie higher.", "Measured: electronic permittivity 8.6 (zincblende).", "Measured: electronic permittivity 8.2 (zinc-blende).", "Measured: electronic permittivity 7.8 (300 K)."], "structure": {"cell": {"a": 4.537}, "sites": [["B", "4a", 0, 0, 0], ["P", "4c", 0.25, 0.25, 0.25]], "relaxed_in": "r²SCAN", "starting_structure": "a measured one from the Crystallography Open Database"}, "ground_state": {"method": "r²SCAN", "program": "dft", "energy_above_hull_meV_per_atom": 0, "magnetic_order": "none"}, "notes_on_the_results": {"notes": ["This crystal's measured lines, matched by symmetry and order, are from Solozhenko et al. (arXiv:1505.05714; at 300 K)."]}, "run_times": {"this_property": ["r²SCAN DFPT Γ-point phonons, permittivity and Born charges with their ground state (2 atoms, 7×7×7 k-mesh, 8×8×8 k-mesh for the field's response in a reduced basis): 10 s on 4 vCPUs (Intel Xeon).", "r²SCAN DFPT Raman tensors and χ⁽²⁾ with their ground state (2 atoms, 5×5×5 k-mesh, 10×10×10 k-mesh for the field's response in a reduced basis): 22 s on 16 vCPUs (AMD EPYC).", "Together these used 6.5 vCPU-minutes."]}}